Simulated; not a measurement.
{"material": "Sc on InP(110)", "family": "semiconductors under one contact", "design": {"semiconductor": "InP", "face": "(110)", "contact": "Sc"}, "name": "Sc on InP(110)", "semiconductor": "InP", "semiconductor_face": "(110)", "contact": "Sc", "contact_structure": "hcp", "contact_space_group": "P6_3/mmc", "spin": "none, so any magnetic order is left out", "terminating_element": null, "segregated_element": null, "method": "Periodic cells of alternating semiconductor and contact, each with two interfaces and its own orientation of the contact, which takes the strain. The learned potential PET-MAD chose each cell's endings and arrangement. Our DFT code then relaxed all but the semiconductor's middle in r²SCAN (PAW, 480 eV). A barrier joins r²SCAN's Fermi level to the bulk's HSE06 band edges through the electrostatic potential in that middle, with spin–orbit coupling in the valence edge. It and the interface energy are means of the cell's two interfaces. The interface energy is against the bulk semiconductor and the strained contact, whose strain energy is the learned potential's, at the chemical potentials given, and against the pure element for any added atoms. A relaxation has settled once its forces are under 0.12 eV/Å and the next step promises under 0.03 eV, or once they are under 0.35 eV/Å and two steps have gained under 0.03 eV.", "check_against_measurements": {"summary": "The calculated electron barriers were compared with 84 published values, for cleanly laid metals and a few silicides on 16 semiconductors, and their difference between two semiconductors under one contact was 0.42 eV off (root mean square), or 0.38 eV without two partly finished cases. Diamond, SiC, GaN and ZnO were then set aside, as their barriers had been 0.6 to 1.2 eV off in separate checks of changing the contact, and on the other eleven it was 0.30 eV off, against 0.58 eV for predicting none, with barriers that were 0.16 eV too low on average, and nearly 0.4 eV on ZnS, ZnTe and CdTe. The difference between two contacts on one III–V crystal was worse than predicting none, and so was that between two nitrides or other such compounds on Si or Ge. On Ge, counting a later comparison, six of the seven contacts that were calculated under 0.35 eV measure 0.49 to 0.60. The ordered alloys, InAs, GaSb, AlSb, AlP, BP, BAs, BeTe, CdSe, the polar faces of CdS, compound contacts on any of these but Si and Ge, hole barriers, interface energies and the effect of changing the face are unchecked.", "properties": {"electron barrier": {"bar": "missed, with an error in a change of 0.42 eV, against a bar of 0.40 and 1.50 for predicting no change, once two partly finished cases are counted", "least_change_taken_as_resolved": "0.45 eV"}}, "failed": {"a barrier's change between two contacts on one III–V crystal": "an error in a change of 0.22 eV, against a bar of 0.40 and 0.17 for predicting no change", "a barrier's change between two nitrides or other such compounds on Si or Ge": "an error in a change of 0.36 eV, against a bar of 0.40 and 0.26 for predicting no change"}}, "notes": ["every interface is clean and at 0 K; the search lets the outer 3 to 4 Å of each crystal mix, which for a reactive metal can take up most or all of the contact, as that may be only 11 Å thick", "the search is short and can miss the lowest arrangement, and the barriers have no image lowering or band bending", "the k-mesh is shifted to leave out the zone's centre, so states at a band's very edge aren't sampled; a negative barrier means that the Fermi level lies in the band, and its size is rough", "VASP supplied the band edges' small steps from the k-mesh to the true extrema, and the spin–orbit shift"], "caution": "Some of these results are doubtful; see the notes after them.", "electron_barrier_eV": 0.14, "hole_barrier_eV": 1.19, "hse06_band_gap_eV": 1.34, "interface_energy_J_per_m2": -3.32, "values_are": "means over the cells", "cells_without_a_result": 0, "barrier_standard_error_eV": 0.14, "barrier_standard_error_is": "from the difference between a cell's two interfaces", "chemical_potentials_against_the_elements_eV": {"In": -0.38, "P": -0.38, "Sc": 0.0}, "cells": [{"contact_face": "(0001)", "contact_strains_percent": [2.4, -5.9], "area_angstrom2": 73.9, "formula": "In36P41Sc49", "electron_barrier_eV": 0.08, "hole_barrier_eV": 1.25, "interface_energy_J_per_m2": -3.5, "rough_electron_barriers_at_the_semiconductors_upper_and_lower_faces_from_the_field_in_its_middle_eV": [-0.18, 0.35], "depth_of_the_deepest_atom_whose_bonding_differs_from_the_bulks_angstrom": 4.2, "k_mesh": [4, 2, 1], "largest_force_eV_per_angstrom": 0.054, "relaxation_settled": true, "thickest_mixed_layer_angstrom": 7.4, "contact_atoms": 49, "contact_atoms_over_3.6_angstrom_from_the_semiconductors": 13, "structure_from_the_learned_potential": {"lattice_angstrom": [[0.0, 5.904, 0.0], [-12.523, 0.0, 0.0], [3.504, -0.849, 40.762]], "species": ["Sc", "Sc", "Sc", "Sc", "Sc", "Sc", "Sc", "Sc", "P", "P", "P", "P", "P", "In", "Sc", "Sc", "Sc", "Sc", "Sc", "Sc", "P", "P", "P", "In", "In", "In", "In", "Sc", "Sc", "In", "P", "P", "In", "P", "In", "P", "In", "In", "P", "In", "P", "In", "In", "In", "P", "P", "P", "In", "In", "In", "P", "P", "P", "In", "In", "In", "P", "P", "P", "In", "In", "In", "P", "P", "P", "In", "In", "In", "P", "P", "P", "In", "In", "In", "P", "P", "P", "P", "P", "In", "In", "P", "In", "Sc", "In", "In", "In", "Sc", "Sc", "Sc", "P", "P", "P", "Sc", "Sc", "Sc", "Sc", "P", "Sc", "In", "P", "Sc", "Sc", "Sc", "Sc", "Sc", "Sc", "Sc", "Sc", "P", "Sc", "Sc", "Sc", "Sc", "Sc", "Sc", "Sc", "Sc", "Sc", "Sc", "Sc", "Sc", "Sc", "Sc", "Sc", "Sc"], "cartesian_positions_angstrom": [[-11.688, 3.226, -18.218], [-6.62, 0.359, -17.812], [-5.42, 3.32, -17.61], [-0.305, 0.324, -17.649], [-9.727, 5.759, -17.976], [-8.579, 2.815, -17.885], [-3.566, 0.186, -17.644], [-2.09, 3.295, -17.276], [-10.551, 1.721, -16.454], [-8.012, 4.771, -16.242], [-3.911, 4.356, -15.784], [0.065, 4.291, -15.96], [-2.007, 1.193, -15.902], [-6.898, 2.138, -15.344], [0.049, 2.007, -14.724], [-6.049, 5.064, -14.44], [-9.828, 3.692, -14.692], [-1.855, 5.133, -14.288], [-3.946, 2.137, -14.555], [-9.303, 0.617, -14.49], [-11.62, 5.718, -13.405], [-4.55, 0.434, -12.797], [-8.057, 4.922, -12.768], [-7.775, 2.292, -12.441], [-1.536, 2.76, -12.277], [-10.966, 2.116, -12.169], [-2.426, 5.763, -11.235], [-10.272, 5.057, -11.269], [-6.309, 5.702, -10.99], [-6.385, 2.771, -9.61], [-4.248, 4.509, -9.535], [-12.401, 4.53, -9.539], [-2.045, 2.848, -9.464], [-8.34, 4.571, -9.421], [-10.467, 2.748, -9.356], [-6.25, 1.499, -7.352], [-4.187, 5.864, -7.347], [-0.003, 5.832, -7.361], [-2.084, 1.456, -7.321], [-8.317, 5.891, -7.273], [-10.426, 1.414, -7.248], [-10.436, 2.952, -5.218], [-6.262, 2.952, -5.218], [-2.087, 2.952, -5.218], [0.0, 4.428, -5.218], [-8.349, 4.428, -5.218], [-4.174, 4.428, -5.218], [-8.349, 0.0, -3.131], [-4.174, 0.0, -3.131], [0.0, 0.0, -3.131], [-10.436, 1.476, -3.131], [-6.262, 1.476, -3.131], [-2.087, 1.476, -3.131], [-6.262, 2.952, -1.044], [-2.087, 2.952, -1.044], [-10.436, 2.952, -1.044], [-8.349, 4.428, -1.044], [-4.174, 4.428, -1.044], [0.0, 4.428, -1.044], [-4.174, 0.0, 1.044], [0.0, 0.0, 1.044], [-8.349, 0.0, 1.044], [-6.262, 1.476, 1.044], [-2.087, 1.476, 1.044], [-10.436, 1.476, 1.044], [-2.087, 2.952, 3.131], [-10.436, 2.952, 3.131], [-6.262, 2.952, 3.131], [-4.174, 4.428, 3.131], [0.0, 4.428, 3.131], [-8.349, 4.428, 3.131], [0.0, 0.0, 5.218], [-8.349, 0.0, 5.218], [-4.174, 0.0, 5.218], [-2.087, 1.476, 5.218], [-10.436, 1.476, 5.218], [-6.262, 1.476, 5.218], [-4.157, 4.319, 7.321], [-12.432, 4.561, 7.36], [-1.998, 2.831, 7.377], [-6.387, 2.835, 7.379], [-8.422, 4.496, 7.376], [-10.486, 2.857, 7.426], [-10.329, 0.086, 8.296], [-3.789, 0.437, 8.883], [-1.012, 1.351, 9.791], [-6.571, 1.193, 9.83], [-4.219, 3.144, 9.884], [-8.658, 3.321, 9.885], [-0.114, 4.244, 9.955], [-6.395, 4.526, 10.487], [-10.323, 5.148, 10.688], [-2.5, 4.818, 10.727], [-11.24, 1.467, 11.596], [-8.157, 0.019, 12.02], [-4.589, 5.802, 11.994], [-1.702, 2.952, 12.505], [-9.073, 2.586, 12.519], [-6.56, 2.945, 12.482], [-1.149, 5.853, 12.78], [-4.178, 2.282, 12.923], [-10.991, 4.31, 13.162], [-9.374, 1.237, 14.749], [-6.095, 0.903, 14.746], [-12.397, 1.45, 14.915], [-4.434, 4.03, 14.867], [-2.926, 1.088, 14.979], [-8.132, 4.14, 14.961], [-0.9, 4.274, 15.402], [-10.814, 3.424, 15.684], [-2.935, 3.03, 17.603], [-1.427, 6.004, 17.807], [-6.113, 2.995, 17.327], [-4.553, 5.966, 17.487], [-9.219, 2.774, 17.66], [-7.68, 5.905, 17.467], [-12.246, 2.706, 17.886], [-10.837, 5.528, 17.321], [-3.128, 1.134, 20.282], [-1.466, 4.053, 20.341], [-6.322, 1.138, 20.047], [-4.617, 4.057, 20.155], [-9.528, 0.901, 20.091], [-7.72, 4.095, 20.061], [-12.561, 1.164, 20.651], [-10.81, 3.911, 20.527]]}, "structure_relaxed_in_r2scan": {"lattice_angstrom": [[0.0, 5.904, 0.0], [-12.523, 0.0, 0.0], [3.602, -0.862, 40.745]], "species": ["Sc", "Sc", "Sc", "Sc", "Sc", "Sc", "Sc", "Sc", "P", "P", "P", "P", "P", "In", "Sc", "Sc", "Sc", "Sc", "Sc", "Sc", "P", "P", "P", "In", "In", "In", "In", "Sc", "Sc", "In", "P", "P", "In", "P", "In", "P", "In", "In", "P", "In", "P", "In", "In", "In", "P", "P", "P", "In", "In", "In", "P", "P", "P", "In", "In", "In", "P", "P", "P", "In", "In", "In", "P", "P", "P", "In", "In", "In", "P", "P", "P", "In", "In", "In", "P", "P", "P", "P", "P", "In", "In", "P", "In", "Sc", "In", "In", "In", "Sc", "Sc", "Sc", "P", "P", "P", "Sc", "Sc", "Sc", "Sc", "P", "Sc", "In", "P", "Sc", "Sc", "Sc", "Sc", "Sc", "Sc", "Sc", "Sc", "P", "Sc", "Sc", "Sc", "Sc", "Sc", "Sc", "Sc", "Sc", "Sc", "Sc", "Sc", "Sc", "Sc", "Sc", "Sc", "Sc"], "cartesian_positions_angstrom": [[-11.727, 3.23, -18.153], [-6.631, 0.393, -17.807], [-5.434, 3.347, -17.612], [-0.37, 0.301, -17.647], [-9.789, 5.762, -18.01], [-8.583, 2.809, -17.894], [-3.556, 0.175, -17.676], [-2.143, 3.266, -17.298], [-10.546, 1.717, -16.461], [-8.073, 4.8, -16.293], [-3.914, 4.368, -15.792], [0.015, 4.286, -15.915], [-2.045, 1.198, -15.877], [-6.886, 2.183, -15.35], [0.043, 1.984, -14.751], [-6.06, 5.13, -14.506], [-9.917, 3.744, -14.741], [-1.895, 5.152, -14.294], [-3.966, 2.179, -14.535], [-9.238, 0.644, -14.527], [-11.568, 5.751, -13.411], [-4.556, 0.415, -12.808], [-8.035, 4.914, -12.792], [-7.683, 2.292, -12.502], [-1.487, 2.66, -12.281], [-10.901, 2.116, -12.206], [-2.499, 5.665, -11.229], [-10.233, 4.999, -11.302], [-6.296, 5.7, -11.01], [-6.36, 2.717, -9.631], [-4.237, 4.497, -9.497], [-12.376, 4.541, -9.541], [-2.0, 2.867, -9.471], [-8.329, 4.533, -9.448], [-10.458, 2.725, -9.361], [-6.256, 1.506, -7.327], [-4.187, 5.887, -7.343], [0.016, 5.841, -7.366], [-2.072, 1.465, -7.32], [-8.302, 5.87, -7.298], [-10.408, 1.411, -7.235], [-10.436, 2.952, -5.218], [-6.262, 2.952, -5.218], [-2.087, 2.952, -5.218], [0.0, 4.428, -5.218], [-8.349, 4.428, -5.218], [-4.174, 4.428, -5.218], [-8.349, 0.0, -3.131], [-4.174, 0.0, -3.131], [0.0, 0.0, -3.131], [-10.436, 1.476, -3.131], [-6.262, 1.476, -3.131], [-2.087, 1.476, -3.131], [-6.262, 2.952, -1.044], [-2.087, 2.952, -1.044], [-10.436, 2.952, -1.044], [-8.349, 4.428, -1.044], [-4.174, 4.428, -1.044], [0.0, 4.428, -1.044], [-4.174, 0.0, 1.044], [0.0, 0.0, 1.044], [-8.349, 0.0, 1.044], [-6.262, 1.476, 1.044], [-2.087, 1.476, 1.044], [-10.436, 1.476, 1.044], [-2.087, 2.952, 3.131], [-10.436, 2.952, 3.131], [-6.262, 2.952, 3.131], [-4.174, 4.428, 3.131], [0.0, 4.428, 3.131], [-8.349, 4.428, 3.131], [0.0, 0.0, 5.218], [-8.349, 0.0, 5.218], [-4.174, 0.0, 5.218], [-2.087, 1.476, 5.218], [-10.436, 1.476, 5.218], [-6.262, 1.476, 5.218], [-4.151, 4.259, 7.264], [-12.349, 4.658, 7.375], [-1.905, 2.836, 7.423], [-6.389, 2.82, 7.415], [-8.41, 4.5, 7.372], [-10.479, 2.897, 7.394], [-10.28, 0.111, 8.28], [-3.875, 0.39, 8.796], [-1.234, 1.348, 9.903], [-6.548, 1.252, 9.877], [-4.116, 3.12, 9.762], [-8.707, 3.313, 9.894], [-0.167, 4.174, 9.918], [-6.386, 4.478, 10.438], [-10.348, 5.184, 10.66], [-2.518, 4.838, 10.751], [-11.347, 1.403, 11.674], [-8.172, 0.009, 11.976], [-4.588, 5.825, 11.951], [-1.817, 2.88, 12.525], [-9.083, 2.543, 12.461], [-6.543, 2.984, 12.509], [-1.23, 5.772, 12.866], [-4.257, 2.18, 13.137], [-10.988, 4.237, 13.075], [-9.366, 1.266, 14.713], [-6.138, 0.845, 14.756], [-12.389, 1.375, 14.921], [-4.399, 4.041, 14.944], [-2.889, 1.09, 15.104], [-8.174, 4.172, 14.989], [-0.944, 4.166, 15.423], [-10.816, 3.435, 15.674], [-2.914, 2.996, 17.679], [-1.448, 5.964, 17.815], [-6.122, 2.954, 17.305], [-4.573, 5.93, 17.539], [-9.214, 2.706, 17.681], [-7.682, 5.87, 17.455], [-12.24, 2.615, 17.868], [-10.835, 5.459, 17.422], [-3.164, 1.146, 20.254], [-1.431, 4.078, 20.325], [-6.373, 1.193, 20.027], [-4.607, 4.077, 20.098], [-9.548, 0.86, 20.141], [-7.734, 4.14, 20.038], [-12.593, 1.137, 20.591], [-10.794, 3.827, 20.493]]}}, {"contact_face": "(0001)", "contact_strains_percent": [-0.2, -6.4], "area_angstrom2": 98.6, "formula": "In47P54Sc78", "electron_barrier_eV": 0.11, "hole_barrier_eV": 1.22, "interface_energy_J_per_m2": -3.37, "rough_electron_barriers_at_the_semiconductors_upper_and_lower_faces_from_the_field_in_its_middle_eV": [0.35, -0.12], "depth_of_the_deepest_atom_whose_bonding_differs_from_the_bulks_angstrom": 4.2, "k_mesh": [4, 2, 1], "largest_force_eV_per_angstrom": 0.041, "relaxation_settled": true, "thickest_mixed_layer_angstrom": 4.4, "contact_atoms": 78, "contact_atoms_over_3.6_angstrom_from_the_semiconductors": 33, "structure_from_the_learned_potential": {"lattice_angstrom": [[8.349, 0.0, 0.0], [0.0, 11.807, 0.0], [-1.216, -5.931, 43.634]], "species": ["Sc", "Sc", "Sc", "Sc", "Sc", "Sc", "Sc", "Sc", "Sc", "Sc", "Sc", "P", "P", "P", "P", "P", "P", "P", "Sc", "Sc", "Sc", "Sc", "Sc", "Sc", "Sc", "In", "In", "Sc", "P", "Sc", "P", "In", "Sc", "In", "Sc", "P", "In", "P", "P", "P", "In", "In", "In", "In", "In", "In", "In", "P", "P", "P", "P", "In", "In", "In", "In", "P", "P", "P", "P", "In", "In", "In", "In", "P", "P", "P", "P", "In", "In", "In", "In", "P", "P", "P", "P", "In", "In", "In", "In", "P", "P", "P", "P", "In", "In", "In", "In", "P", "P", "P", "P", "P", "In", "P", "In", "In", "In", "P", "P", "P", "In", "In", "P", "In", "P", "In", "In", "In", "In", "In", "Sc", "Sc", "Sc", "P", "In", "In", "P", "P", "P", "Sc", "P", "Sc", "Sc", "Sc", "Sc", "Sc", "Sc", "Sc", "Sc", "In", "P", "Sc", "P", "P", "P", "P", "Sc", "Sc", "Sc", "Sc", "Sc", "Sc", "Sc", "Sc", "Sc", "Sc", "Sc", "Sc", "Sc", "Sc", "Sc", "Sc", "Sc", "Sc", "Sc", "Sc", "Sc", "Sc", "Sc", "Sc", "Sc", "Sc", "Sc", "Sc", "Sc", "Sc", "Sc", "Sc", "Sc", "Sc", "Sc", "Sc", "Sc", "Sc", "Sc", "Sc", "Sc", "Sc", "Sc"], "cartesian_positions_angstrom": [[1.057, 3.265, -14.91], [3.598, 1.313, -15.211], [-0.034, 8.875, -14.927], [2.898, 9.839, -14.954], [0.577, 0.171, -15.152], [4.051, 4.398, -14.644], [6.563, 2.236, -14.791], [1.96, 6.558, -14.816], [7.369, 5.432, -14.756], [5.775, 10.892, -14.798], [5.213, 7.555, -14.296], [2.7, 2.439, -13.076], [8.092, 7.265, -12.957], [1.092, 10.6, -13.039], [4.53, 9.478, -12.904], [7.58, 3.683, -12.806], [6.067, 0.553, -12.533], [3.82, 5.978, -12.458], [2.209, 8.328, -12.256], [3.453, 11.708, -12.346], [5.098, 2.947, -12.042], [1.561, 4.596, -12.035], [7.093, 9.775, -12.027], [0.218, 1.334, -12.088], [6.702, 5.804, -11.323], [2.675, 1.985, -10.184], [5.798, 8.252, -9.64], [5.699, 0.42, -9.838], [0.538, 5.543, -9.771], [3.19, 6.467, -9.861], [7.613, 10.481, -9.534], [3.375, 9.789, -9.867], [8.829, 8.184, -9.252], [5.044, 3.864, -9.333], [8.316, 3.001, -9.072], [6.249, 1.836, -7.615], [3.811, 11.668, -7.459], [2.291, 7.461, -7.398], [1.818, 1.675, -7.47], [6.55, 7.43, -7.279], [8.168, 11.812, -7.319], [4.5, 5.817, -7.275], [0.279, 5.892, -7.175], [2.087, 2.952, -5.218], [2.087, 8.855, -5.218], [6.262, 2.952, -5.218], [6.262, 8.855, -5.218], [0.0, 10.331, -5.218], [0.0, 4.428, -5.218], [4.174, 10.331, -5.218], [4.174, 4.428, -5.218], [4.174, 5.904, -3.131], [4.174, 0.0, -3.131], [0.0, 5.904, -3.131], [0.0, 0.0, -3.131], [2.087, 1.476, -3.131], [2.087, 7.38, -3.131], [6.262, 1.476, -3.131], [6.262, 7.38, -3.131], [6.262, 8.855, -1.044], [6.262, 2.952, -1.044], [2.087, 8.855, -1.044], [2.087, 2.952, -1.044], [4.174, 4.428, -1.044], [4.174, 10.331, -1.044], [0.0, 4.428, -1.044], [0.0, 10.331, -1.044], [0.0, 0.0, 1.044], [0.0, 5.904, 1.044], [4.174, 0.0, 1.044], [4.174, 5.904, 1.044], [6.262, 7.38, 1.044], [6.262, 1.476, 1.044], [2.087, 7.38, 1.044], [2.087, 1.476, 1.044], [2.087, 2.952, 3.131], [2.087, 8.855, 3.131], [6.262, 2.952, 3.131], [6.262, 8.855, 3.131], [0.0, 10.331, 3.131], [0.0, 4.428, 3.131], [4.174, 10.331, 3.131], [4.174, 4.428, 3.131], [4.174, 5.904, 5.218], [4.174, 0.0, 5.218], [0.0, 5.904, 5.218], [0.0, 0.0, 5.218], [2.087, 1.476, 5.218], [2.087, 7.38, 5.218], [6.262, 1.476, 5.218], [6.262, 7.38, 5.218], [0.01, 4.371, 7.21], [6.312, 8.874, 7.25], [4.192, 10.33, 7.246], [6.183, 2.974, 7.329], [2.098, 8.841, 7.336], [2.062, 2.864, 7.366], [0.025, 10.356, 7.358], [4.102, 4.454, 7.365], [6.505, 7.346, 9.256], [0.213, 5.855, 9.275], [4.156, 11.765, 9.369], [1.846, 1.333, 9.568], [4.431, 5.809, 9.545], [2.392, 7.522, 9.636], [8.09, 11.394, 9.729], [6.31, 1.993, 9.975], [0.38, 3.413, 10.792], [7.12, 8.841, 11.295], [4.12, 9.209, 10.806], [2.31, 1.113, 12.159], [2.052, 6.072, 11.812], [5.88, 11.517, 12.039], [4.872, 2.109, 12.168], [4.916, 4.959, 12.341], [7.433, 6.515, 12.952], [3.412, 10.689, 12.901], [1.512, 3.494, 13.155], [8.214, 0.361, 13.316], [1.19, 9.714, 13.777], [2.736, 7.381, 13.959], [4.937, 8.738, 13.822], [7.041, 2.749, 13.59], [1.022, 1.853, 15.35], [3.838, 2.976, 14.374], [1.183, 5.442, 14.823], [5.636, 5.497, 15.346], [3.673, 11.681, 15.253], [7.094, 11.103, 15.396], [7.511, 7.936, 15.568], [5.609, 1.486, 15.894], [2.959, 7.581, 16.51], [7.827, 4.064, 16.052], [1.313, 10.897, 16.178], [3.269, 4.655, 16.281], [4.832, 9.703, 16.264], [1.397, 3.904, 17.96], [6.779, 2.778, 17.978], [0.752, 0.596, 18.23], [7.636, 5.978, 17.937], [3.72, 2.07, 17.718], [5.639, 8.163, 18.105], [0.198, 9.292, 18.0], [5.863, 11.513, 18.062], [3.064, 10.353, 18.161], [4.483, 5.245, 18.433], [3.523, 8.397, 20.566], [0.484, 7.433, 20.668], [5.872, 6.386, 20.829], [4.215, 11.742, 20.736], [1.239, 10.64, 20.826], [6.553, 9.614, 20.704], [4.974, 3.13, 20.699], [1.975, 2.093, 20.69], [7.255, 0.989, 20.755], [2.652, 5.248, 20.876], [-0.345, 4.174, 20.722], [5.31, 8.17, 23.389], [2.284, 7.115, 23.36], [7.609, 6.018, 23.387], [6.042, 11.39, 23.443], [3.046, 10.315, 23.443], [-0.02, 9.253, 23.395], [6.791, 2.779, 23.424], [3.777, 1.709, 23.45], [0.744, 0.651, 23.443], [4.561, 4.916, 23.404], [1.506, 3.826, 23.419], [3.531, 8.573, 26.046], [0.473, 7.464, 25.953], [5.742, 6.352, 26.09], [4.226, 11.744, 26.301], [1.196, 10.635, 26.151], [6.513, 9.575, 26.073], [4.994, 3.124, 26.224], [1.986, 2.029, 26.16], [7.297, 0.979, 26.122], [2.752, 5.295, 25.995], [-0.268, 4.204, 25.987]]}, "structure_relaxed_in_r2scan": {"lattice_angstrom": [[8.349, 0.0, 0.0], [0.0, 11.807, 0.0], [-1.133, -5.942, 43.527]], "species": ["Sc", "Sc", "Sc", "Sc", "Sc", "Sc", "Sc", "Sc", "Sc", "Sc", "Sc", "P", "P", "P", "P", "P", "P", "P", "Sc", "Sc", "Sc", "Sc", "Sc", "Sc", "Sc", "In", "In", "Sc", "P", "Sc", "P", "In", "Sc", "In", "Sc", "P", "In", "P", "P", "P", "In", "In", "In", "In", "In", "In", "In", "P", "P", "P", "P", "In", "In", "In", "In", "P", "P", "P", "P", "In", "In", "In", "In", "P", "P", "P", "P", "In", "In", "In", "In", "P", "P", "P", "P", "In", "In", "In", "In", "P", "P", "P", "P", "In", "In", "In", "In", "P", "P", "P", "P", "P", "In", "P", "In", "In", "In", "P", "P", "P", "In", "In", "P", "In", "P", "In", "In", "In", "In", "In", "Sc", "Sc", "Sc", "P", "In", "In", "P", "P", "P", "Sc", "P", "Sc", "Sc", "Sc", "Sc", "Sc", "Sc", "Sc", "Sc", "In", "P", "Sc", "P", "P", "P", "P", "Sc", "Sc", "Sc", "Sc", "Sc", "Sc", "Sc", "Sc", "Sc", "Sc", "Sc", "Sc", "Sc", "Sc", "Sc", "Sc", "Sc", "Sc", "Sc", "Sc", "Sc", "Sc", "Sc", "Sc", "Sc", "Sc", "Sc", "Sc", "Sc", "Sc", "Sc", "Sc", "Sc", "Sc", "Sc", "Sc", "Sc", "Sc", "Sc", "Sc", "Sc", "Sc", "Sc"], "cartesian_positions_angstrom": [[1.046, 3.206, -14.914], [3.573, 1.241, -15.23], [-0.03, 8.849, -14.953], [2.882, 9.78, -14.985], [0.533, 0.116, -15.141], [4.023, 4.344, -14.644], [6.536, 2.199, -14.753], [1.992, 6.534, -14.844], [7.375, 5.379, -14.715], [5.742, 10.845, -14.809], [5.277, 7.506, -14.228], [2.707, 2.408, -13.089], [8.035, 7.28, -12.965], [1.083, 10.556, -13.033], [4.484, 9.448, -12.932], [7.615, 3.639, -12.788], [6.036, 0.529, -12.552], [3.801, 5.939, -12.455], [2.181, 8.295, -12.266], [3.431, 11.675, -12.309], [5.116, 2.935, -12.045], [1.585, 4.523, -12.016], [7.032, 9.775, -12.05], [0.167, 1.268, -12.07], [6.705, 5.799, -11.319], [2.695, 1.999, -10.174], [5.802, 8.278, -9.649], [5.721, 0.413, -9.831], [0.538, 5.534, -9.775], [3.199, 6.376, -9.836], [7.694, 10.499, -9.588], [3.378, 9.774, -9.9], [8.815, 8.181, -9.238], [5.068, 3.852, -9.351], [8.284, 2.947, -9.145], [6.289, 1.889, -7.615], [3.915, 11.703, -7.475], [2.292, 7.482, -7.397], [1.849, 1.674, -7.476], [6.532, 7.432, -7.285], [8.224, 11.808, -7.362], [4.474, 5.822, -7.263], [0.267, 5.905, -7.182], [2.087, 2.952, -5.218], [2.087, 8.855, -5.218], [6.262, 2.952, -5.218], [6.262, 8.855, -5.218], [0.0, 10.331, -5.218], [0.0, 4.428, -5.218], [4.174, 10.331, -5.218], [4.174, 4.428, -5.218], [4.174, 5.904, -3.131], [4.174, 0.0, -3.131], [0.0, 5.904, -3.131], [0.0, 0.0, -3.131], [2.087, 1.476, -3.131], [2.087, 7.38, -3.131], [6.262, 1.476, -3.131], [6.262, 7.38, -3.131], [6.262, 8.855, -1.044], [6.262, 2.952, -1.044], [2.087, 8.855, -1.044], [2.087, 2.952, -1.044], [4.174, 4.428, -1.044], [4.174, 10.331, -1.044], [0.0, 4.428, -1.044], [0.0, 10.331, -1.044], [0.0, 0.0, 1.044], [0.0, 5.904, 1.044], [4.174, 0.0, 1.044], [4.174, 5.904, 1.044], [6.262, 7.38, 1.044], [6.262, 1.476, 1.044], [2.087, 7.38, 1.044], [2.087, 1.476, 1.044], [2.087, 2.952, 3.131], [2.087, 8.855, 3.131], [6.262, 2.952, 3.131], [6.262, 8.855, 3.131], [0.0, 10.331, 3.131], [0.0, 4.428, 3.131], [4.174, 10.331, 3.131], [4.174, 4.428, 3.131], [4.174, 5.904, 5.218], [4.174, 0.0, 5.218], [0.0, 5.904, 5.218], [0.0, 0.0, 5.218], [2.087, 1.476, 5.218], [2.087, 7.38, 5.218], [6.262, 1.476, 5.218], [6.262, 7.38, 5.218], [0.026, 4.398, 7.237], [6.322, 8.887, 7.254], [4.193, 10.347, 7.276], [6.203, 2.985, 7.343], [2.105, 8.852, 7.344], [2.071, 2.871, 7.372], [0.029, 10.375, 7.372], [4.117, 4.459, 7.359], [6.495, 7.369, 9.277], [0.212, 5.884, 9.33], [4.161, 11.784, 9.422], [1.845, 1.379, 9.573], [4.445, 5.775, 9.582], [2.415, 7.553, 9.662], [8.107, 11.443, 9.773], [6.328, 2.034, 10.014], [0.409, 3.416, 10.777], [7.162, 8.871, 11.312], [4.175, 9.164, 10.817], [2.32, 1.097, 12.2], [2.096, 6.047, 11.863], [5.87, 11.515, 12.034], [4.868, 2.114, 12.206], [4.954, 5.055, 12.409], [7.457, 6.577, 12.962], [3.388, 10.668, 12.922], [1.51, 3.518, 13.134], [8.226, 0.325, 13.314], [1.177, 9.65, 13.825], [2.817, 7.319, 14.046], [4.926, 8.739, 13.877], [7.032, 2.676, 13.61], [1.024, 1.851, 15.334], [3.837, 3.01, 14.396], [1.178, 5.45, 14.821], [5.579, 5.573, 15.344], [3.631, 11.707, 15.236], [7.047, 11.047, 15.394], [7.628, 7.912, 15.594], [5.599, 1.474, 15.889], [2.888, 7.488, 16.659], [7.807, 4.07, 16.022], [1.275, 10.915, 16.173], [3.246, 4.698, 16.311], [4.761, 9.73, 16.273], [1.375, 3.869, 17.94], [6.764, 2.792, 17.954], [0.74, 0.617, 18.237], [7.694, 5.982, 17.912], [3.715, 2.083, 17.71], [5.695, 8.185, 18.017], [0.233, 9.307, 18.013], [5.866, 11.541, 18.098], [3.076, 10.405, 18.147], [4.519, 5.211, 18.449], [3.483, 8.327, 20.406], [0.445, 7.442, 20.636], [5.864, 6.391, 20.813], [4.202, 11.707, 20.774], [1.238, 10.614, 20.839], [6.518, 9.63, 20.703], [4.935, 3.088, 20.667], [1.96, 2.079, 20.69], [7.241, 0.98, 20.767], [2.603, 5.244, 20.839], [-0.391, 4.159, 20.717], [5.286, 8.16, 23.304], [2.307, 7.154, 23.269], [7.639, 6.03, 23.337], [6.041, 11.396, 23.444], [3.054, 10.32, 23.404], [-0.044, 9.259, 23.334], [6.786, 2.784, 23.371], [3.782, 1.702, 23.433], [0.738, 0.658, 23.361], [4.586, 4.917, 23.285], [1.51, 3.813, 23.327], [3.504, 8.575, 25.938], [0.448, 7.463, 25.843], [5.711, 6.325, 25.982], [4.188, 11.755, 26.3], [1.153, 10.621, 26.012], [6.471, 9.557, 25.984], [4.965, 3.101, 26.148], [1.946, 2.004, 26.012], [7.265, 0.954, 26.025], [2.726, 5.274, 25.793], [-0.289, 4.187, 25.853]]}}, {"contact_face": "(0001)", "contact_strains_percent": [2.4, 0.3], "area_angstrom2": 98.6, "formula": "In51P58Sc60", "electron_barrier_eV": 0.23, "hole_barrier_eV": 1.11, "interface_energy_J_per_m2": -3.1, "rough_electron_barriers_at_the_semiconductors_upper_and_lower_faces_from_the_field_in_its_middle_eV": [0.43, 0.02], "depth_of_the_deepest_atom_whose_bonding_differs_from_the_bulks_angstrom": 4.1, "k_mesh": [4, 2, 1], "largest_force_eV_per_angstrom": 0.104, "relaxation_settled": true, "thickest_mixed_layer_angstrom": 7.9, "contact_atoms": 60, "contact_atoms_over_3.6_angstrom_from_the_semiconductors": 13, "structure_from_the_learned_potential": {"lattice_angstrom": [[0.0, 5.904, 0.0], [-16.698, 0.0, 0.0], [-3.602, 0.743, 41.618]], "species": ["P", "P", "Sc", "Sc", "Sc", "Sc", "Sc", "Sc", "Sc", "Sc", "Sc", "Sc", "P", "P", "P", "P", "In", "P", "Sc", "Sc", "Sc", "Sc", "Sc", "Sc", "P", "Sc", "P", "In", "Sc", "P", "In", "In", "In", "In", "P", "Sc", "Sc", "In", "P", "In", "P", "In", "P", "In", "P", "P", "P", "In", "In", "In", "P", "In", "In", "In", "In", "In", "P", "P", "P", "P", "In", "In", "In", "In", "P", "P", "P", "P", "In", "In", "In", "In", "P", "P", "P", "P", "In", "In", "In", "In", "P", "P", "P", "P", "In", "In", "In", "In", "P", "P", "P", "P", "In", "In", "In", "In", "P", "P", "P", "P", "P", "P", "In", "In", "In", "In", "P", "P", "In", "In", "P", "P", "In", "P", "In", "P", "P", "Sc", "In", "P", "In", "Sc", "In", "Sc", "In", "P", "Sc", "Sc", "Sc", "Sc", "Sc", "Sc", "In", "Sc", "P", "P", "P", "P", "P", "Sc", "Sc", "Sc", "Sc", "Sc", "Sc", "Sc", "Sc", "Sc", "Sc", "Sc", "Sc", "Sc", "Sc", "Sc", "Sc", "Sc", "Sc", "Sc", "Sc", "Sc", "Sc", "Sc", "Sc", "Sc", "Sc", "Sc", "Sc", "Sc", "Sc"], "cartesian_positions_angstrom": [[-16.143, 5.736, -17.723], [-3.741, 2.939, -17.312], [-8.378, 4.831, -17.437], [-14.249, 4.221, -16.82], [-4.41, 5.589, -17.062], [-12.252, 1.23, -16.877], [-11.239, 4.171, -16.564], [-9.068, 1.877, -16.766], [-1.614, 1.403, -16.863], [-1.201, 4.325, -16.516], [-15.216, 1.182, -15.685], [-6.09, 2.91, -16.093], [-6.765, 0.445, -16.184], [-10.396, 0.367, -15.109], [-13.131, 2.84, -14.914], [-2.907, 5.746, -15.016], [-8.713, 3.95, -14.642], [-0.481, 2.598, -14.711], [-12.758, 5.436, -14.177], [-5.349, 5.609, -13.983], [-3.233, 3.063, -14.353], [-8.035, 1.035, -13.77], [-11.043, 2.341, -13.394], [-0.907, 6.124, -13.472], [-5.711, 2.691, -13.488], [-14.948, 2.819, -12.975], [-15.078, 5.733, -13.208], [-10.386, 5.225, -12.362], [-7.639, 3.896, -11.905], [-9.326, 1.689, -11.568], [-1.07, 3.079, -11.857], [-3.508, 4.916, -11.676], [-12.937, 0.77, -11.356], [-6.01, 0.828, -11.337], [-1.284, 0.51, -10.948], [-15.694, 5.247, -10.695], [-3.162, 1.863, -9.834], [-14.594, 2.654, -9.722], [-12.648, 4.592, -9.574], [-10.369, 3.032, -9.526], [-8.191, 4.503, -9.452], [-6.21, 2.886, -9.244], [-3.943, 4.268, -9.188], [-1.004, 3.726, -8.983], [-14.621, 1.481, -7.393], [-10.466, 1.52, -7.395], [-2.006, 1.569, -7.415], [-12.54, 5.872, -7.346], [-8.392, 5.91, -7.311], [-16.681, 5.852, -7.356], [-6.245, 1.41, -7.212], [-4.12, 0.012, -7.214], [-10.436, 2.952, -5.218], [-6.262, 2.952, -5.218], [-2.087, 2.952, -5.218], [-14.611, 2.952, -5.218], [-12.524, 4.428, -5.218], [-8.349, 4.428, -5.218], [-4.174, 4.428, -5.218], [0.0, 4.428, -5.218], [-8.349, 0.0, -3.131], [-4.174, 0.0, -3.131], [0.0, 0.0, -3.131], [-12.524, 0.0, -3.131], [-10.436, 1.476, -3.131], [-6.262, 1.476, -3.131], [-2.087, 1.476, -3.131], [-14.611, 1.476, -3.131], [-6.262, 2.952, -1.044], [-2.087, 2.952, -1.044], [-14.611, 2.952, -1.044], [-10.436, 2.952, -1.044], [-8.349, 4.428, -1.044], [-4.174, 4.428, -1.044], [0.0, 4.428, -1.044], [-12.524, 4.428, -1.044], [-4.174, 0.0, 1.044], [0.0, 0.0, 1.044], [-12.524, 0.0, 1.044], [-8.349, 0.0, 1.044], [-6.262, 1.476, 1.044], [-2.087, 1.476, 1.044], [-14.611, 1.476, 1.044], [-10.436, 1.476, 1.044], [-2.087, 2.952, 3.131], [-14.611, 2.952, 3.131], [-10.436, 2.952, 3.131], [-6.262, 2.952, 3.131], [-4.174, 4.428, 3.131], [0.0, 4.428, 3.131], [-12.524, 4.428, 3.131], [-8.349, 4.428, 3.131], [0.0, 0.0, 5.218], [-12.524, 0.0, 5.218], [-8.349, 0.0, 5.218], [-4.174, 0.0, 5.218], [-2.087, 1.476, 5.218], [-14.611, 1.476, 5.218], [-10.436, 1.476, 5.218], [-6.262, 1.476, 5.218], [-12.544, 4.346, 7.231], [-8.337, 4.41, 7.242], [-10.41, 2.946, 7.291], [-2.132, 2.991, 7.301], [-6.254, 2.946, 7.332], [-14.652, 2.9, 7.33], [-0.007, 4.429, 7.34], [-4.199, 4.482, 7.366], [-12.373, 5.875, 9.203], [-8.322, 5.863, 9.345], [-10.388, 1.51, 9.383], [-2.126, 1.507, 9.397], [-0.052, 0.022, 9.431], [-14.575, 1.434, 9.489], [-4.239, 0.029, 9.526], [-6.307, 1.606, 9.518], [-12.219, 4.332, 11.363], [-14.628, 3.223, 11.4], [-8.431, 4.089, 11.564], [-0.228, 4.51, 11.613], [-2.186, 2.691, 11.685], [-10.965, 2.096, 11.81], [-4.921, 4.474, 11.914], [-6.536, 1.745, 12.092], [-13.777, 0.327, 12.178], [-8.804, 0.563, 12.576], [-2.188, 5.636, 12.987], [-10.996, 5.287, 13.724], [-15.852, 4.981, 13.984], [-6.809, 4.955, 14.207], [-3.821, 2.511, 14.124], [-8.931, 2.352, 14.367], [-0.387, 2.008, 14.342], [-13.843, 2.184, 14.408], [-6.348, 2.355, 14.905], [-11.327, 1.629, 14.988], [-13.476, 4.709, 15.122], [-3.872, 5.235, 14.97], [-9.212, 4.691, 15.451], [-1.606, 3.984, 16.278], [-11.357, 3.622, 16.623], [-2.568, 0.932, 16.62], [-5.912, 0.644, 16.839], [-4.697, 3.592, 16.803], [-12.9, 0.57, 16.925], [-16.084, 0.567, 16.845], [-9.71, 0.67, 17.092], [-15.016, 3.523, 16.938], [-7.742, 3.473, 17.082], [-7.721, 5.651, 19.651], [-6.012, 2.647, 19.52], [-11.22, 5.66, 19.82], [-9.535, 2.716, 19.68], [-14.49, 5.301, 19.494], [-12.85, 2.531, 19.318], [-1.017, 5.34, 19.401], [-16.046, 2.274, 19.684], [-4.287, 5.513, 19.431], [-2.613, 2.528, 19.356], [-7.475, 1.938, 22.075], [-6.002, 4.713, 22.214], [-10.597, 1.685, 22.607], [-9.367, 4.582, 22.325], [-14.14, 1.076, 22.131], [-12.803, 3.899, 21.952], [-1.052, 1.288, 22.279], [-16.046, 4.22, 22.186], [-4.298, 1.522, 21.836], [-2.778, 4.373, 22.163]]}, "structure_relaxed_in_r2scan": {"lattice_angstrom": [[0.0, 5.904, 0.0], [-16.698, 0.0, 0.0], [-3.552, 0.787, 41.572]], "species": ["P", "P", "Sc", "Sc", "Sc", "Sc", "Sc", "Sc", "Sc", "Sc", "Sc", "Sc", "P", "P", "P", "P", "In", "P", "Sc", "Sc", "Sc", "Sc", "Sc", "Sc", "P", "Sc", "P", "In", "Sc", "P", "In", "In", "In", "In", "P", "Sc", "Sc", "In", "P", "In", "P", "In", "P", "In", "P", "P", "P", "In", "In", "In", "P", "In", "In", "In", "In", "In", "P", "P", "P", "P", "In", "In", "In", "In", "P", "P", "P", "P", "In", "In", "In", "In", "P", "P", "P", "P", "In", "In", "In", "In", "P", "P", "P", "P", "In", "In", "In", "In", "P", "P", "P", "P", "In", "In", "In", "In", "P", "P", "P", "P", "P", "P", "In", "In", "In", "In", "P", "P", "In", "In", "P", "P", "In", "P", "In", "P", "P", "Sc", "In", "P", "In", "Sc", "In", "Sc", "In", "P", "Sc", "Sc", "Sc", "Sc", "Sc", "Sc", "In", "Sc", "P", "P", "P", "P", "P", "Sc", "Sc", "Sc", "Sc", "Sc", "Sc", "Sc", "Sc", "Sc", "Sc", "Sc", "Sc", "Sc", "Sc", "Sc", "Sc", "Sc", "Sc", "Sc", "Sc", "Sc", "Sc", "Sc", "Sc", "Sc", "Sc", "Sc", "Sc", "Sc", "Sc"], "cartesian_positions_angstrom": [[-16.161, 5.68, -17.757], [-3.79, 2.93, -17.278], [-8.387, 4.883, -17.42], [-14.256, 4.203, -16.808], [-4.446, 5.596, -17.047], [-12.236, 1.216, -16.874], [-11.243, 4.179, -16.604], [-9.046, 1.873, -16.693], [-1.649, 1.389, -16.866], [-1.184, 4.335, -16.476], [-15.246, 1.165, -15.742], [-6.137, 2.989, -16.008], [-6.755, 0.486, -16.09], [-10.409, 0.331, -15.107], [-13.142, 2.811, -14.894], [-2.907, 5.752, -15.036], [-8.755, 3.948, -14.631], [-0.514, 2.566, -14.732], [-12.76, 5.406, -14.148], [-5.287, 5.74, -13.948], [-3.278, 3.096, -14.368], [-8.073, 1.009, -13.775], [-11.014, 2.284, -13.407], [-0.976, 6.172, -13.452], [-5.735, 2.674, -13.418], [-15.055, 2.834, -13.055], [-15.118, 5.739, -13.309], [-10.409, 5.131, -12.293], [-7.731, 3.748, -11.888], [-9.275, 1.56, -11.504], [-1.095, 3.095, -11.829], [-3.543, 4.928, -11.662], [-12.891, 0.8, -11.316], [-6.169, 0.762, -11.275], [-1.293, 0.489, -10.905], [-15.722, 5.224, -10.77], [-3.166, 1.85, -9.839], [-14.597, 2.651, -9.753], [-12.626, 4.609, -9.611], [-10.346, 3.088, -9.573], [-8.103, 4.548, -9.468], [-6.187, 2.854, -9.241], [-3.921, 4.26, -9.172], [-1.046, 3.786, -8.972], [-14.614, 1.505, -7.389], [-10.462, 1.55, -7.42], [-2.015, 1.585, -7.427], [-12.547, 5.881, -7.369], [-8.397, 5.921, -7.315], [-16.668, 5.868, -7.35], [-6.244, 1.401, -7.193], [-4.119, 0.015, -7.212], [-10.436, 2.952, -5.218], [-6.262, 2.952, -5.218], [-2.087, 2.952, -5.218], [-14.611, 2.952, -5.218], [-12.524, 4.428, -5.218], [-8.349, 4.428, -5.218], [-4.174, 4.428, -5.218], [0.0, 4.428, -5.218], [-8.349, 0.0, -3.131], [-4.174, 0.0, -3.131], [0.0, 0.0, -3.131], [-12.524, 0.0, -3.131], [-10.436, 1.476, -3.131], [-6.262, 1.476, -3.131], [-2.087, 1.476, -3.131], [-14.611, 1.476, -3.131], [-6.262, 2.952, -1.044], [-2.087, 2.952, -1.044], [-14.611, 2.952, -1.044], [-10.436, 2.952, -1.044], [-8.349, 4.428, -1.044], [-4.174, 4.428, -1.044], [0.0, 4.428, -1.044], [-12.524, 4.428, -1.044], [-4.174, 0.0, 1.044], [0.0, 0.0, 1.044], [-12.524, 0.0, 1.044], [-8.349, 0.0, 1.044], [-6.262, 1.476, 1.044], [-2.087, 1.476, 1.044], [-14.611, 1.476, 1.044], [-10.436, 1.476, 1.044], [-2.087, 2.952, 3.131], [-14.611, 2.952, 3.131], [-10.436, 2.952, 3.131], [-6.262, 2.952, 3.131], [-4.174, 4.428, 3.131], [0.0, 4.428, 3.131], [-12.524, 4.428, 3.131], [-8.349, 4.428, 3.131], [0.0, 0.0, 5.218], [-12.524, 0.0, 5.218], [-8.349, 0.0, 5.218], [-4.174, 0.0, 5.218], [-2.087, 1.476, 5.218], [-14.611, 1.476, 5.218], [-10.436, 1.476, 5.218], [-6.262, 1.476, 5.218], [-12.544, 4.339, 7.224], [-8.342, 4.4, 7.246], [-10.409, 2.934, 7.306], [-2.135, 2.987, 7.299], [-6.271, 2.92, 7.354], [-14.645, 2.893, 7.352], [-0.008, 4.42, 7.327], [-4.208, 4.458, 7.354], [-12.395, 5.842, 9.225], [-8.348, 5.766, 9.42], [-10.393, 1.469, 9.375], [-2.13, 1.509, 9.39], [-0.052, 0.024, 9.406], [-14.574, 1.413, 9.515], [-4.217, 0.01, 9.501], [-6.319, 1.517, 9.498], [-12.333, 4.33, 11.408], [-14.741, 3.182, 11.454], [-8.58, 4.073, 11.718], [-0.245, 4.549, 11.598], [-2.231, 2.77, 11.632], [-11.002, 2.178, 11.771], [-4.937, 4.616, 11.977], [-6.525, 1.881, 12.082], [-13.82, 0.32, 12.245], [-8.792, 0.654, 12.508], [-2.208, 5.756, 12.87], [-10.944, 5.345, 13.7], [-15.921, 5.006, 14.024], [-6.882, 5.024, 14.173], [-3.806, 2.597, 14.122], [-8.963, 2.412, 14.337], [-0.269, 2.046, 14.309], [-13.763, 2.238, 14.398], [-6.349, 2.45, 14.9], [-11.311, 1.61, 15.068], [-13.491, 4.747, 15.121], [-3.818, 5.239, 14.915], [-9.208, 4.717, 15.455], [-1.54, 3.957, 16.3], [-11.325, 3.652, 16.634], [-2.554, 0.939, 16.578], [-5.892, 0.752, 16.83], [-4.642, 3.657, 16.827], [-12.945, 0.598, 16.973], [-16.075, 0.564, 16.871], [-9.695, 0.702, 17.101], [-14.986, 3.521, 16.941], [-7.698, 3.541, 17.097], [-7.669, 5.723, 19.669], [-5.95, 2.703, 19.488], [-11.308, 5.706, 19.882], [-9.496, 2.8, 19.669], [-14.486, 5.257, 19.532], [-12.795, 2.588, 19.325], [-0.972, 5.317, 19.431], [-15.953, 2.242, 19.7], [-4.184, 5.546, 19.39], [-2.55, 2.536, 19.327], [-7.465, 1.979, 22.038], [-5.966, 4.735, 22.204], [-10.548, 1.71, 22.536], [-9.354, 4.611, 22.306], [-14.114, 1.059, 22.115], [-12.81, 3.857, 22.004], [-0.984, 1.238, 22.26], [-16.058, 4.212, 22.172], [-4.321, 1.51, 21.813], [-2.776, 4.332, 22.144]]}}], "notes_on_the_results": {"notes": ["in cells 1, 2 and 3 the two interfaces together are rich in the semiconductor's anions, as the search could choose among a face's endings and add atoms; a real contact with fewer to draw on could have another barrier", "the chemical potentials given are in the middle of the range that the two crystals allow; the search could add or remove atoms at those, as if from a reservoir, and the interface energy includes what that gained; had the two crystals been their only source, with pure elements left over, the same cells would give about −3.1 J/m², or less if those elements reacted in turn", "at electron barriers under 0.09 eV the Fermi level is inside r²SCAN's own conduction band, whose electrons may hold the barrier up", "in all of its cells the two crystals have mixed, so the interface isn't abrupt: the barrier there is that of the mixed layer found, and not of the contact's own crystal and face, and the interface energy includes the heat of that reaction, as far as this thin cell and short search let it go"]}, "run_times": ["structure search with the learned potential PET-MAD, 4 runs (126 to 179 atoms): 854 to 1,078 s each on 16 vCPUs (AMD EPYC).", "r²SCAN relaxation in our DFT code, 3 runs (126 to 179 atoms): 203 to 359 s each on 16 vCPUs (AMD EPYC).", "r²SCAN single point in our DFT code (126 atoms): 338 s on 16 vCPUs (AMD EPYC).", "r²SCAN single point in our DFT code, 2 runs (169 to 179 atoms): 118 to 122 s each on 60 vCPUs (AMD EPYC)."]}